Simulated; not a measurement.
{"formula": "Y2S", "space_group": "P4/nmm", "property": "Bader charges", "method": {"name": "r²SCAN+rVV10, with Bader's analysis of the density", "program": "our DFT code", "known_error": "In our tests on over 100 crystals, our DFT code's and VASP's mean charges of an element differed by 0.01 e in the median, and by about 0.3 e at most, in perchlorates, where our DFT code's match a calculation with all the electrons."}, "notes": ["A Bader charge is not an oxidation state: in a salt it's usually smaller, and in an alloy it also counts how the atoms share the space.", "Our own script averages the atoms' charges, and gives any maximum of the density on a bond between two like atoms of a non-metal or metalloid to those atoms.", "Electrons between the atoms, as in an electride, count as an atom's unless the density has a maximum there."], "caution": "Some of these results are doubtful; see the notes after them.", "values": {"mean_charges_e": {"Y": null, "S": -1.74}, "mean_basin_volumes_Å3": {"Y": 23.9, "S": 26.8}, "electrons_outside_the_atoms_per_formula_unit": null}, "structure": {"origin_choice": 2, "cell": {"a": 3.895, "c": 10.13}, "sites": [["Y", "2c", 0.25, 0.25, 0.104], ["Y", "2c", 0.25, 0.25, 0.6429], ["S", "2c", 0.25, 0.25, 0.3749]], "relaxed_in": "r²SCAN+rVV10", "starting_structure": "a calculated one from the Open Quantum Materials Database"}, "ground_state": {"method": "r²SCAN+rVV10", "program": "our DFT code", "energy_above_hull_meV_per_atom": 9, "magnetic_order": "antiferromagnetic"}, "notes_on_the_results": {"notes": ["The density has maxima away from the nuclei, whose 0.21 electrons per formula unit belong to no atom.", "Some are so faint that a small change of the density could remove them. Y has +0.98 e with them and about +0.87 without, so its charge is not settled.", "The basins leave out 3% of the cell, where the density is under 0.001 electrons per bohr³ or belongs to no atom.", "The remaining notes are on the crystal's structure and ground state.", "Only some starts reach its moments, and DFT often gives such a metal moments that the real one lacks, so this one's may not be real."]}, "run_times": {"this_property": ["Our DFT code, r²SCAN+rVV10 single point with Bader charges, 2 runs (12 atoms, 324 k-points, spin-polarised): 28 to 40 s each on 16 vCPUs (AMD EPYC)."]}}